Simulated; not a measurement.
{"formula": "V3Ru4Ga", "space_group": "Pmmm", "property": "magnetocrystalline anisotropy and orbital moments", "method": {"name": "r²SCAN with spin–orbit coupling, in the projected form, by second variation, summed by tetrahedra", "program": "dft", "known_error": "On 20 ferromagnetic metals in our tests, given their measured structures and orders, it had the measured easy direction for 16 and the anisotropy constant within a factor of two for 10, but another order can reverse its sign. r²SCAN has no unique form for spins that can tilt. On 60 random magnets with small cells, in the DFT code but with smearing, older PAW data and coarser k-meshes, the spin–orbit part in its multicollinear form, which we trust less, differed from the projected form's by a median of 21%, and had the other sign for 6. In the projected form, second variation came within 10% of self-consistent runs for 56 of the 58 of those that had both."}, "notes": ["The anisotropy is for 0 K, and includes the dipolar energy. We haven't tested the orbital moments against measurements.", "An element's sites are numbered as they come in the structure.", "The remaining notes are on the crystal's structure and ground state.", "r²SCAN can give a metal moments that are too large, or that the real one lacks, and can choose the wrong order."], "values": {"anisotropy_constant_MJ_per_m3": 0.085, "anisotropy_energy_meV_per_magnetic_atom": 0.019, "easy_axis": "c", "hard_axis": "b", "direction_is_clear_of_the_k_point_error": true, "spin_magnetisation_T": 0.15, "orbital_moments_μB": {"spins along c": {"V1": 0.001, "V2": -0.007, "Ru1": 0.01, "Ru2": 0.008, "Ru3": 0.009}, "spins along a": {"V1": -0.007, "V2": -0.006, "Ru1": 0.009, "Ru2": 0.008, "Ru3": 0.009}}}, "structure": {"cell": {"a": 3, "b": 4.212, "c": 8.469}, "sites": [["V", "1a", 0, 0, 0], ["V", "2r", 0, 0.5, 0.252], ["Ru", "1f", 0.5, 0.5, 0], ["Ru", "1h", 0.5, 0.5, 0.5], ["Ru", "2s", 0.5, 0, 0.2455], ["Ga", "1c", 0, 0, 0.5]], "relaxed_in": "r²SCAN", "starting_structure": "a calculated one from the Alexandria database"}, "ground_state": {"method": "r²SCAN", "program": "dft", "energy_above_hull_meV_per_atom": 42, "magnetic_order": "ferromagnetic"}, "notes_on_the_results": {"notes": ["Spin–orbit coupling is added to the collinear state by second variation. In r²SCAN the spin moments within atomic spheres are V1 0.47, V2 0.63, Ru1 −0.11, Ru2 −0.12, Ru3 −0.13 μB.", "The easiest direction is c. Spins along a cost 0.0190 meV per magnetic atom more, and along b, the hardest, 0.0280. The barrier between the first two is K = 0.085 MJ/m³, to within about 0.018 from the k-points and how they are summed.", "In meV per magnetic atom, the energy along a less that along c is made of +0.0233 from spin–orbit coupling in second variation with smearing, −0.0036 from removing the smearing and −0.0007 from the dipolar fields between the atoms (without a sample's shape). Half the change in each element's spin–orbit energy is V −0.0173, Ru +0.0397, Ga −0.0001. That splits what two elements cause together equally between them, and would add up to the first part if second order were exact.", "Orbital moments are means over a site's atoms, projected on orthogonalised (Löwdin) atomic orbitals, in second variation, and positive where parallel to the atom's spin.", "The anisotropy field 2|K|/M would be 1.45 T and the hardness 2.22, but no field, magnetic hardness or energy product is given as a value where μ₀M is under 0.2 T.", "The dipolar part is summed over the spin density of the run without spin–orbit coupling. It leaves out each atom's field on itself, taking an atom to be all the points that lie nearest to it. With touching spheres as the atoms, it would be −0.0006 meV per magnetic atom, in place of −0.0007.", "In its projected form, r²SCAN sees the spin density only along the direction that is being tested, so a tilt of the spins away from that direction has no exchange field.", "The finest k-mesh has 3,920 points. The directions' energies are summed on it by tetrahedra, which have no smearing but converge more slowly with the k-mesh. The density, the spin and orbital moments and the elements' shares have a Gaussian smearing of 0.1 eV. The PAW data and the cutoff, of 495 eV, are the defaults of the DFT code."]}, "run_times": {"this_property": ["r²SCAN single point (8 atoms, 490 k-points, spin-polarised): 39 s on 4 vCPUs (Intel Xeon).", "NumPy and SciPy, dipolar sum over the spin density: 5 s on 4 vCPUs (Intel Xeon).", "r²SCAN single point with force-theorem magnetic anisotropy, continued from the converged state (8 atoms, 490 k-points, 3,920-point k-mesh for the non-self-consistent bands, spin-polarised): 6.3 min on 4 vCPUs (Intel Xeon).", "Together these used 28 vCPU-minutes."]}}